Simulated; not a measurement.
{"reaction": "Cu(thd)2 + H2 → CuH(thd) + Hthd", "what": "Exchange of thd in bis(2,2,6,6-tetramethyl-3,5-heptanedionato)copper with H2, in the gas", "ligands": {"thd": "2,2,6,6-tetramethyl-3,5-heptanedionato"}, "about": "Each species is calculated as one uncharged molecule in vacuum, in its lowest form found, whatever its form in a real solid, liquid or vapour. Molecules are chosen to fill series, and some have never been made.", "series": ["Exchange of X in CuX2 with H2, in the gas", "Exchange of thd in Cu(thd)2 with a co-reactant, in the gas"], "method": {"program": "The DFT code, in Gaussian basis sets, with all electrons and scalar relativity (X2C).", "structures": "Shapes, conformers and spins were searched with the learned potential OrbMol-v2. The lowest few of each spin were then relaxed in PBE0-D3(BJ), which also gave the harmonic vibrations. That used x2c-TZVPPall on C and H, and the energies' basis on other atoms.", "energies": "Single points on those structures, each with a search for lower electronic states, in x2c-TZVPPall (quadruple zeta from K on) with added diffuse functions, and with no counterpoise correction. Open shells are unrestricted, and so is a singlet where that lowers it. Each species has the spin that is lowest in ωB97M-V, which is the main method. ωB97M(2) is a double hybrid. Its second-order term can fail badly for a partly filled d shell, above all in the first row.", "thermal_terms": "An ideal gas at 1 bar, of rigid rotors with PBE0-D3(BJ)'s unscaled harmonic vibrations. The entropy of modes under about 100 cm⁻¹ is damped by Grimme's formula. Only one conformer counts, so entropies and free energies of floppy molecules are rough. All the methods share these terms, and the spin–orbit shift.", "charges_and_bond_orders": "Intrinsic charges and spin populations come from the DFT code's own form of intrinsic atomic orbitals, and bond orders are Wiberg–Mayer indices in similar orbitals.", "spin_orbit_coupling": "Only degenerate radicals' first-order lowering is counted, from their PBE0 orbitals, or for a free atom from the DFT code's built-in PBE atom."}, "check_against_measurements": "This reaction counts as unchecked, as the check had too few cases like it. On 30 measured exchange enthalpies (nearly all the mean, per ligand, of replacing all of a centre's halides, methyls or hydrides with HF or water), ωB97M-V is off by a mean of 5 kJ/mol (11%), and passes the marks that were set beforehand.", "check_of_the_search": "Of 139 random reactions that were searched again, with 2.5 times the effort and other random starts, 0 of 263 species and 2 of 32 saddles came out over 4 kJ/mol lower. The largest fall in a barrier was 41 kJ/mol (13%). The reaction enthalpies moved by a mean of 0.1 kJ/mol (0.04%). That leaves out 1 whose repeat hadn't ended.", "products_less_reactants": {"enthalpy_at_298_K_kJ_per_mol": {"ωB97M-V": 140.2, "PBE0-D3(BJ)": 133.6, "r²SCAN-D4": 146.3, "ωB97M(2)": 142.5}, "agreement": "The 4 values agree on its sign. They span 13 kJ/mol, or 9% of ωB97M-V's.", "its_parts_kJ_per_mol": {"ωB97M-V electronic energy": 130.6, "spin–orbit shift": 0.0, "PBE0-D3(BJ) zero-point energy": 17.7, "heating to 298 K": -8.2}, "PBE0-D3(BJ)_entropy_at_298_K_J_per_mol_K": 91, "ωB97M-V_Gibbs_energy_at_1_bar_kJ_per_mol": {"298 K": 113, "500 K": 92, "700 K": 72}, "D3(BJ)_dispersion's_part_of_PBE0's_value_kJ_per_mol": 14.9}, "barrier": {"path": "One step, in the reactant's spin, in which one molecule of the co-reactant binds to the centre, and passes a hydrogen to the leaving ligand's donor atom. No other mechanism was searched, and one may be faster. Oxidative addition followed by reductive elimination, a common path on a centre with d electrons to spare, wasn't searched.", "search": "It's the lowest found in 48 tries with the learned potential OrbMol-v2, refined in PBE0-D3(BJ). Only the potential's own saddle, which lies close by, was followed downhill to both sides.", "check_against_measurements": "This kind of step is unchecked, as the check had no such case. A check on 9 measured activation energies (of β-hydride elimination from alkyls of B, Al and Ga, and of the decay of SiH4, Si2H6 and GeH4) missed its marks, as only 5 gave a saddle in PBE0. With ωB97M-V added for such saddles, 9 of the same cases give one, and ωB97M-V is off by a mean of 10 kJ/mol (6.3%), and most on Si2H6, whose saddle lies under its products. Its changes between like molecules are 83% off, and too few are clear for a verdict.", "notes": ["In enthalpy the saddle lies below the separate products, so parting those takes more than this barrier."], "from_the_separate_reactants_to_the_saddle_without_tunnelling": {"enthalpy_at_298_K_kJ_per_mol": {"ωB97M-V": 131.4, "PBE0-D3(BJ)": 115.3, "r²SCAN-D4": 116.6, "ωB97M(2)": 132.0}, "agreement": "The 4 values agree on its sign. They span 17 kJ/mol, or 13% of ωB97M-V's.", "its_parts_kJ_per_mol": {"ωB97M-V electronic energy": 129.0, "spin–orbit shift": 0.0, "PBE0-D3(BJ) zero-point energy": 9.6, "heating to 298 K": -7.2}, "PBE0-D3(BJ)_entropy_at_298_K_J_per_mol_K": -105, "ωB97M-V_Gibbs_energy_at_1_bar_kJ_per_mol": {"298 K": 163, "500 K": 185, "700 K": 209}, "D3(BJ)_dispersion's_part_of_PBE0's_value_kJ_per_mol": -13.9}, "saddle_in_PBE0-D3(BJ)": {"imaginary_wavenumber_cm⁻¹": 855, "breaking": [{"bond": "H–H", "length_Å": 0.968, "order": 0.52}, {"bond": "Cu–O", "length_Å": 2.787, "order": 0.04}], "forming": [{"bond": "O–H", "length_Å": 1.29, "order": 0.33}, {"bond": "Cu–H", "length_Å": 1.646, "order": 0.24}], "moving_hydrogen's_intrinsic_charge_e": 0.2, "centre's_intrinsic_charge_e": 1.23, "atoms_Å": "Cu 0.000 0.000 0.000; C -2.449 -2.780 2.848; C -1.798 -3.426 1.623; C -0.443 -4.022 2.018; C -2.700 -4.530 1.092; C -1.521 -2.318 0.608; O -0.759 -1.405 1.040; C -2.079 -2.346 -0.672; C -1.854 -1.369 -1.644; C -2.538 -1.439 -3.008; C -3.352 -0.153 -3.180; C -3.457 -2.642 -3.170; C -1.437 -1.494 -4.071; O -1.086 -0.369 -1.504; H -1.818 -1.988 3.249; H -2.604 -3.533 3.624; H -3.421 -2.350 2.594; H -0.584 -4.780 2.793; H 0.039 -4.500 1.162; H 0.223 -3.249 2.399; H -3.687 -4.153 0.818; H -2.265 -5.028 0.222; H -2.840 -5.285 1.868; H -2.729 -3.164 -0.921; H -4.145 -0.088 -2.433; H -3.815 -0.140 -4.169; H -2.713 0.724 -3.082; H -3.908 -2.616 -4.164; H -4.267 -2.636 -2.439; H -2.913 -3.584 -3.080; H -0.771 -0.637 -3.982; H -1.885 -1.489 -5.067; H -0.842 -2.404 -3.972; C 4.607 -2.781 1.547; C 4.054 -2.134 0.285; C 5.213 -1.621 -0.570; C 3.259 -3.184 -0.502; C 3.084 -0.978 0.543; O 2.709 -0.395 -0.523; C 2.714 -0.663 1.852; C 1.720 0.220 2.295; C 1.646 0.618 3.771; C 0.337 0.052 4.328; C 1.611 2.147 3.835; C 2.813 0.112 4.609; O 0.809 0.722 1.582; H 3.816 -3.202 2.171; H 5.276 -3.597 1.267; H 5.185 -2.075 2.148; H 5.802 -0.879 -0.025; H 5.874 -2.449 -0.833; H 4.846 -1.161 -1.486; H 2.872 -2.760 -1.428; H 3.906 -4.030 -0.746; H 2.418 -3.558 0.087; H 3.283 -1.149 2.623; H 0.209 0.366 5.366; H -0.513 0.404 3.746; H 0.342 -1.040 4.301; H 0.781 2.540 3.251; H 2.538 2.577 3.446; H 1.496 2.470 4.872; H 2.714 0.492 5.628; H 2.833 -0.977 4.669; H 3.772 0.456 4.217; H 0.966 0.977 -0.906; H 1.714 0.416 -0.656"}}, "rates": {"method": "Transition-state theory for this one path, with no tunnelling or recrossing, for a free precursor molecule in 100 Pa of the co-reactant. It's capped where the step or its reverse would outrun the collisions of hard spheres 5 Å across. Oxidative addition followed by reductive elimination, a common path on a centre with d electrons to spare, wasn't searched. It's the forward rate alone, in the high-pressure limit, so a small molecule at a reactor's pressure can be far slower, and a surface far faster. The rates aren't checked against measurements, and an error of 10 kJ/mol changes one 8-fold at 300 °C. The methods share their entropies, whose error can be tenfold too, and isn't in the spread.", "200 °C": {"log10_of_the_rate_per_s": {"ωB97M-V": -10.1, "PBE0-D3(BJ)": -8.4, "r²SCAN-D4": -8.5, "ωB97M(2)": -10.2}, "spread_across_methods_in_powers_of_ten": 1.8, "in_ωB97M-V": {"set_by": "the saddle", "ΔH_kJ_per_mol": 129, "log10_of_the_prefactor_of_exp(−ΔH/RT)_per_s": 4.1}}, "300 °C": {"log10_of_the_rate_per_s": {"ωB97M-V": -7.6, "PBE0-D3(BJ)": -6.1, "r²SCAN-D4": -6.3, "ωB97M(2)": -7.7}, "spread_across_methods_in_powers_of_ten": 1.5, "in_ωB97M-V": {"set_by": "the saddle", "ΔH_kJ_per_mol": 128, "log10_of_the_prefactor_of_exp(−ΔH/RT)_per_s": 4.0}}, "400 °C": {"log10_of_the_rate_per_s": {"ωB97M-V": -5.8, "PBE0-D3(BJ)": -4.6, "r²SCAN-D4": -4.7, "ωB97M(2)": -5.9}, "spread_across_methods_in_powers_of_ten": 1.3, "in_ωB97M-V": {"set_by": "the saddle", "ΔH_kJ_per_mol": 127, "log10_of_the_prefactor_of_exp(−ΔH/RT)_per_s": 4.0}}}, "species": [{"species": "Cu(thd)2", "name": "bis(2,2,6,6-tetramethyl-3,5-heptanedionato)copper", "formula": "C22H38CuO4", "spin": "doublet", "⟨S²⟩_in_ωB97M-V": 0.753, "starts_relaxed": {"by the learned potential": 48, "by DFT, until clearly higher": 2}, "in_PBE0-D3(BJ)": {"bonds_to_the_centre": [{"ligand": "thd", "count": 2, "binds": "by 2 of its 2 possible donor atoms", "distances_Å": {"Cu–O": [1.903, 1.903]}, "sum_of_those_bonds'_orders": 0.58, "ligand's_intrinsic_charge_e": -0.64}], "angles_degrees": {"O–Cu–O": [88, 92, 180]}, "centre's_charge_e": {"intrinsic": 1.28, "Bader": 1.25}, "centre's_intrinsic_spin_population": 0.68, "dipole_moment_D": 0.01, "highest_filled_level_eV": -6.34, "orbital_gap_eV": 4.81, "zero_point_energy_kJ_per_mol": 1485.2, "entropy_at_298_K_J_per_mol_K": 818, "strongest_harmonic_infrared_bands_[cm⁻¹,km/mol]": [[1498, 659], [1569, 1018], [1631, 1131], [3047, 309], [3121, 310]], "atoms_Å": "Cu 0.000 0.000 0.000; C -4.157 0.667 1.870; C -3.954 -0.717 1.248; C -3.570 -1.716 2.343; C -5.247 -1.168 0.583; C -2.771 -0.616 0.285; O -1.693 -0.247 0.834; C -2.912 -0.914 -1.071; C -1.865 -0.835 -1.991; C -2.077 -1.172 -3.467; C -1.705 0.071 -4.279; C -3.504 -1.586 -3.801; C -1.121 -2.316 -3.818; O -0.681 -0.491 -1.708; H -3.245 1.006 2.358; H -4.959 0.626 2.610; H -4.435 1.401 1.109; H -4.368 -1.774 3.087; H -3.421 -2.715 1.928; H -2.650 -1.408 2.838; H -5.569 -0.472 -0.193; H -5.151 -2.161 0.140; H -6.039 -1.216 1.333; H -3.879 -1.219 -1.427; H -2.374 0.904 -4.050; H -1.787 -0.146 -5.346; H -0.683 0.380 -4.061; H -3.573 -1.809 -4.868; H -4.219 -0.790 -3.583; H -3.805 -2.482 -3.256; H -0.092 -2.038 -3.594; H -1.199 -2.550 -4.882; H -1.365 -3.218 -3.253; C 3.584 1.735 -2.320; C 3.956 0.710 -1.245; C 4.141 -0.664 -1.894; C 5.256 1.131 -0.574; C 2.773 0.607 -0.283; O 1.692 0.250 -0.835; C 2.917 0.893 1.076; C 1.869 0.817 1.995; C 2.083 1.143 3.473; C 3.512 1.546 3.809; C 1.703 -0.103 4.277; C 1.134 2.290 3.832; O 0.682 0.484 1.710; H 3.447 2.727 -1.884; H 4.382 1.798 -3.063; H 2.660 1.448 -2.820; H 3.224 -0.982 -2.388; H 4.942 -0.619 -2.635; H 4.411 -1.417 -1.150; H 5.568 0.417 0.191; H 6.049 1.179 -1.323; H 5.176 2.118 -0.115; H 3.886 1.188 1.434; H 3.583 1.762 4.877; H 4.223 0.747 3.586; H 3.820 2.444 3.269; H 2.367 -0.938 4.043; H 0.680 -0.404 4.057; H 1.787 0.107 5.346; H 1.214 2.517 4.897; H 1.384 3.195 3.273; H 0.103 2.020 3.607"}}, {"species": "H2", "name": "hydrogen", "formula": "H2", "smiles": "[H][H]", "spin": "singlet"}, {"species": "CuH(thd)", "name": "hydrido(2,2,6,6-tetramethyl-3,5-heptanedionato)copper", "formula": "C11H20CuO2", "spin": "doublet", "⟨S²⟩_in_ωB97M-V": 0.753, "starts_relaxed": {"by the learned potential": 40, "by DFT, until clearly higher": 2}, "in_PBE0-D3(BJ)": {"bonds_to_the_centre": [{"ligand": "H", "count": 1, "distances_Å": {"Cu–H": 1.493}, "bond_order": 0.71, "relaxed_force_constant_N_per_m": 217, "ligand's_intrinsic_charge_e": -0.41}, {"ligand": "thd", "count": 1, "binds": "by 2 of its 2 possible donor atoms", "distances_Å": {"Cu–O": [1.867, 1.9]}, "sum_of_those_bonds'_orders": 0.57, "ligand's_intrinsic_charge_e": -0.63}], "angles_degrees": {"H–Cu–O": [102, 162], "O–Cu–O": [96]}, "centre's_charge_e": {"intrinsic": 1.03, "Bader": 0.92}, "centre's_intrinsic_spin_population": 0.69, "dipole_moment_D": 3.66, "highest_filled_level_eV": -6.97, "orbital_gap_eV": 4.03, "zero_point_energy_kJ_per_mol": 760.7, "entropy_at_298_K_J_per_mol_K": 541, "strongest_harmonic_infrared_bands_[cm⁻¹,km/mol]": [[1456, 292], [1565, 537], [1625, 369], [1943, 303], [3123, 170]], "atoms_Å": "Cu 0.000 0.000 0.000; H 0.135 -1.449 0.332; C -0.673 4.439 0.930; C -0.825 4.053 -0.544; C -0.255 5.163 -1.417; C -2.308 3.862 -0.872; C -0.134 2.707 -0.739; O -0.596 1.769 -0.017; C 0.915 2.553 -1.645; C 1.595 1.352 -1.880; C 2.737 1.283 -2.896; C 3.989 0.822 -2.145; C 2.354 0.236 -3.946; C 3.023 2.608 -3.588; O 1.356 0.248 -1.308; H -1.200 5.376 1.121; H -1.087 3.668 1.578; H 0.378 4.582 1.192; H -0.360 4.940 -2.480; H -0.799 6.089 -1.219; H 0.799 5.348 -1.203; H -2.848 4.794 -0.694; H -2.746 3.082 -0.250; H -2.446 3.585 -1.920; H 1.223 3.417 -2.204; H 4.285 1.552 -1.389; H 3.815 -0.134 -1.653; H 4.818 0.708 -2.848; H 2.157 -0.728 -3.477; H 3.170 0.118 -4.661; H 1.462 0.540 -4.497; H 3.322 3.383 -2.878; H 2.161 2.968 -4.153; H 3.845 2.472 -4.293"}}, {"species": "Hthd", "name": "2,2,6,6-tetramethyl-3,5-heptanedione (enol)", "formula": "C11H20O2", "smiles": "CC(C)(C)C(=O)/C=C(\\O)C(C)(C)C", "spin": "singlet"}], "run_times": ["search over shapes, conformers and spins, with the learned potential OrbMol-v2, 4 runs (2 to 65 atoms): 10 to 901 s each on 4 vCPUs (AMD EPYC).", "PBE0-D3(BJ) relaxations and vibrations, in the DFT code (65 atoms): 128 s on one H200.", "single points in four functionals, with PBE0's charges and bond orders, in the DFT code (65 atoms): 62 s on one H200.", "PBE0-D3(BJ) relaxations and vibrations, in the DFT code (2 atoms): 3 s on 4 vCPUs (AMD EPYC).", "single points in four functionals, with PBE0's charges and bond orders, in the DFT code (2 atoms): 10 s on 4 vCPUs (AMD EPYC).", "PBE0-D3(BJ) relaxations and vibrations, in the DFT code, 2 runs (33 to 34 atoms): 122 to 813 s each on 16 vCPUs (AMD EPYC).", "single points in four functionals, with PBE0's charges and bond orders, in the DFT code, 2 runs (33 to 34 atoms): 116 to 318 s each on 16 vCPUs (AMD EPYC).", "search for the saddle point, with the learned potential OrbMol-v2 (67 atoms): 3,441 s on 4 vCPUs (AMD EPYC).", "PBE0-D3(BJ) saddle search and vibrations, in the DFT code (67 atoms): 99 s on one H200.", "single points in four functionals, with PBE0's charges and bond orders, in the DFT code (67 atoms): 51 s on one H100."]}